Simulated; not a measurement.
{"formula": "SrCu2O4", "space_group": "I4_1/a", "property": "point defect", "of": {"defect": "Cu vacancy"}, "method": {"name": "HSE06 supercell at one k-point, with the atoms held where r²SCAN left them after a search in PBEsol, and corrected for its size", "program": "VASP 6.6.1, with our DFT code for the band gap and the permittivities, and pydefect 0.10.1 for the correction"}, "notes": ["Charges from +3 to −3 were calculated, in a supercell of 70 atoms whose images lie 9.5 Å apart. There, at one mean-value k-point, away from Γ, VASP relaxed 44 defect structures with PBEsol, and then, with r²SCAN, the best at each charge that the defect held. A relaxation stops, often at its first step in the second functional, once it is predicted to gain under 4 meV more in the first or 8 meV in the second, and that gain is counted. One that runs out of steps may have up to 50 meV left. The size correction (after Kumagai and Oba) uses a static permittivity of 9.6 to 14.7 by axis.", "At a charge of −1 or above, the vacancy's holes can bond the anions around it in many ways. So further starting structures brought those anions together, or moved one towards the empty site. The most promising new structures, if any, were also relaxed in r²SCAN, and count where it finds them clearly lower. A still lower one isn't ruled out.", "Only the nearest neighbours are listed, so longer bonds may be left out.", "The remaining notes are on the crystal's structure and ground state.", "In our tests on oxides and fluorides of Cu or Ag that is beyond divalent, the gap in r²SCAN was typically 45 to 65% narrower than HSE06's, which may itself be too wide."], "caution": "Some of these results are doubtful; see the notes after them.", "structure": {"origin_choice": 2, "cell": {"a": 5.954, "c": 9.464}, "sites": [["Sr", "4a", 0, 0.25, 0.125], ["Cu", "8d", 0, 0, 0.5], ["O", "16f", 0.1426, 0.0103, 0.3283]], "relaxed_in": "r²SCAN", "starting_structure": "a calculated one, made by putting other elements into a structure from the Materials Project or the Crystallography Open Database and relaxing it with the learned potential PET-OMat"}, "values": {"host_band_gap_eV": 2.31, "stable_charges": [2, 1, -1], "transition_levels": [{"charges": "+2/+1", "above_valence_band_eV": 0.36, "below_conduction_band_eV": 1.96}, {"charges": "+1/-1", "above_valence_band_eV": 2.11, "below_conduction_band_eV": 0.21}]}, "ground_state": {"method": "r²SCAN", "program": "our DFT code", "energy_above_hull_meV_per_atom": 0, "magnetic_order": "none"}, "notes_on_the_results": {"notes": ["VASP then ran HSE06 on four of the defect's structures and on the perfect cell, with the atoms held. Those are the states that were stable in r²SCAN or might become so, and the hybrid hasn't tested any other charge. The valence-band top is the perfect cell's highest level, moved by r²SCAN's step from its k-point to the true top, and the gap of 2.3 eV is HSE06's by our DFT code.", "As the Fermi level rises through the gap, the defect's charge goes from +2 to +1, then −1. (+2/+1) lies 0.36 eV above the valence-band top and 1.96 eV below the conduction-band bottom. (+1/−1) lies 2.11 eV above the valence-band top and 0.21 eV below the conduction-band bottom. It takes more than one electron at once (negative U), and there the charge 0 lies 0.12 eV higher.", "Counting from the valence-band top, the study from r²SCAN's energies, in the same gap, has (+2/+1) at 0.75 eV; (+1/−1) at 2.05 eV.", "At a charge of −1, one O atom nearby moves 1.0 Å, and then has 1 O at 1.42 Å. At a charge of +1, one O atom nearby moves 1.0 Å, and then has 1 O at 1.42 Å, while one other O atom moves 0.9 Å, and 4 atoms have between them formed 2 O–O bonds of 1.42 Å. At a charge of +2, with one unpaired electron and 77% of the atoms' spin on four O, its 4 nearest O (at first 1.83 Å away) move by 0.2 to 0.5 Å inwards, and 4 atoms have between them formed 2 O–O bonds of 1.40 Å.", "At a charge of 0, HSE06 leaves a force of 1.4 eV/Å, net of any in the perfect cell, on an atom of a localised state that misses being stable by 0.12 eV, so that state might gain up to some tenths of an eV by relaxing."], "on_the_method": {"known_error": "This sort of defect wasn't checked systematically, but donors' levels deeper than 0.1 eV were 0.3 eV from measured ones on average, and anion vacancies' 0.5 eV."}}, "run_times": {"this_property": ["Our DFT code, r²SCAN single point (14 atoms, 4×4×4 k-mesh): 5 s on 4 vCPUs (Intel Xeon 6975P-C).", "Our DFT code, HSE06 single point with band energies (14 atoms, 5×5×5 k-mesh, bands at 1 k-point): 53 s on 16 vCPUs (Intel Xeon).", "Our DFT code, r²SCAN single point with band energies (14 atoms, 5×5×5 k-mesh, bands at 4 k-points): 5 s on 4 vCPUs (AMD EPYC).", "Our DFT code, r²SCAN DFPT Γ-point phonons, permittivity and Born charges with their ground state (14 atoms, 128 k-points, further k-points of its own for the field's response): 48 s on 16 vCPUs (Intel Xeon).", "pydefect, finite-size charge corrections, 57 runs: 2 to 4 s each on 4 vCPUs, summing to 2.2 min.", "Its runs, timed or not, include those on the perfect crystal, and the semilocal search for the defect's structures."]}}